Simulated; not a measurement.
{"formula": "Ca4GeBi", "space_group": "C2/c", "property": "plasma frequency and Fermi velocity", "method": {"name": "r²SCAN", "program": "The DFT code and BoltzTraP2 26.3.1", "known_error": "In our tests on 28 metals, its plasma frequencies missed the measured ones by 13% in the median and were mostly too high, most of all in the magnets Fe and FeSn, at 1.7 and 2.6 times the measured."}, "notes": ["BoltzTraP2 interpolated the bands from 8713 irreducible k-points. The sums over the Fermi surface are at 300 K, without spin–orbit coupling. The plasma frequency is Drude's, unscreened. All electrons are taken to have one mean free path λ, which isn't calculated. Correlations that make electrons heavier are left out.", "These are the figures of the magnetic order that is given, and can change much with that order."], "caution": "Some of these results are doubtful; see the notes after them.", "structure": {"cell": {"a": 9.634, "b": 13.833, "c": 6.85, "beta": 121.75}, "sites": [["Ca", "8f", 0.1146, 0.1733, 0.0937], ["Ca", "8f", 0.2107, 0.4363, 0.2897], ["Ge", "4e", 0, 0.9988, 0.25], ["Bi", "4e", 0, 0.6362, 0.25]], "relaxed_in": "r²SCAN", "starting_structure": "a calculated one from the Alexandria database"}, "values": {"plasma_frequency_eV": 2.06, "rms_fermi_velocity_1e5_m_per_s": 4.99, "resistivity_times_mean_free_path_1e-16_ohm_m2": 66.6, "lowest_plasma_frequency_eV": 0.48, "highest_plasma_frequency_eV": 3.47, "resistivity_times_mean_free_path_along_best_axis_1e-16_ohm_m2": 24.9, "resistivity_times_mean_free_path_along_worst_axis_1e-16_ohm_m2": 595, "spin_polarisation_of_current_percent": -3}, "ground_state": {"method": "r²SCAN", "program": "dft", "energy_above_hull_meV_per_atom": 98, "magnetic_order": "ferromagnetic"}, "notes_on_the_results": {"notes": ["The plasma frequency is 3.47 eV along c, 0.68 normal to the bc plane and 0.48 along b, with a root mean square of 2.06.", "The resistivity times λ is 24.9 × 10⁻¹⁶ Ω m² along c, 308 normal to the bc plane and 595 along b, with a harmonic mean of 66.6.", "The mean plasma frequency is 1.43 eV for the majority spin and 1.48 eV for the minority spin, which add in squares. In these sums the two spins have 0.03 and 0.18 states per eV and atom, with root-mean-square velocities of 8.77 and 3.90 × 10⁵ m/s. With one relaxation time, the current's spin polarisation is 3%, in favour of the minority spin.", "Its free electrons move almost only along one direction. Such a metal often opens a gap by a Peierls distortion, which needs a larger cell or less symmetry than the relaxation allows.", "The remaining notes are on the crystal's structure and ground state.", "DFT often gives a metal weak moments that the real one lacks, so this one's may not be real."]}, "run_times": {"this_property": ["r²SCAN single point with band energies, 21 runs (12 atoms, 240 k-points, spin-polarised): from 46 s (bands at 172 k-points) to 4.9 min (bands at 1,070 k-points) on 16 vCPUs, summing to 44 min.", "BoltzTraP2, band interpolation and Boltzmann transport, 4 runs (12 atoms, 9 bands): from 4 s (172 irreducible k-points) to 7 s (1,163 irreducible k-points) on 4 vCPUs, summing to 20 s.", "BoltzTraP2, band interpolation and Boltzmann transport, 2 runs (12 atoms, 9 bands): 63 s (3,208 irreducible k-points) and 3.7 min (8,713 irreducible k-points) on 32 vCPUs (AMD EPYC).", "Together these used 14 vCPU-hours."]}}